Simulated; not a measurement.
{"series": "Core levels after a step on several surfaces: first Zr(NMe₂)₄ binds at X–H and loses NMe₂ as HNMe₂; and in this step NH₃ replaces the grafted group's NMe₂ with NH₂, releasing HNMe₂", "what_changes": "the surface", "about": "These values are gathered from the members' own records, and the series may have further members that aren't given here. A pair of members is compared in the methods that have both. The methods disagree on it if two put it in opposite orders, each by more than any stated margin, and it's otherwise too close to tell if one is within that margin. Signs are counted likewise. A percentage is null where the mean size is within the margin. Agreement between methods doesn't show that they're right.", "quantities": [{"quantity": "Zr 3d5/2 binding energy from the clean face's vacuum level, in eV", "methods_and_checks": ["Plane-wave PAW DFT in VASP 6.6.1, as the difference of total energies with and without a core hole, corrected on a surface for the hole's periodic images. Each functional takes the same structure, which r²SCAN+rVV10 in our DFT code relaxed, mostly from a learned potential's proposal. Each element's binding energies are tied to one measured line, so the functionals' agreement on their size shows little, and it's their changes between members that test them. The runs have a frozen core, and on our test molecules r²SCAN's 2p shifts of Al, Si, P and S were on average 6 to 7% larger than all-electron PySCF's, by up to 0.6 eV, and some metals' were off by as large a share or more. A small shift whose initial- and final-state parts nearly cancel can be off by a larger one. A member with unlike atoms of an element gives the sort that its note names. Unless the quantity names an element, that atom can be of another element from one member to the next, as the one that binds comes first. Outside metals each face has its own zero, its vacuum level, so a change of binding energy between faces includes that of their potentials, and spectra wouldn't show it as it stands. Members can differ in their site and coverage, and their own records have the known errors."], "members": [{"member": "α-cristobalite SiO₂(101) with 4.9 single silanols per nm²", "note": "3d5/2 of Zr in C4H14N3Zr, bonded to 3 N, and to 2 O of the surface; its own record has a doubt; its sort is unchecked against measurements", "r²SCAN": 186.24, "HSE06": 186.24, "PBEsol": 185.93}, {"member": "β-Si₃N₄(0001) with 6.0 NH₂ and 6.0 NH per nm²", "note": "3d5/2 of Zr in C4H14N3Zr, bonded to 3 N, and to 2 N of the surface; its sort is unchecked against measurements", "r²SCAN": 184.18, "HSE06": 184.14, "PBEsol": 183.85}], "agreement": {"margin": 0.1, "all methods": {"on_each_member's_sign": {"agree": 2, "disagree": 0}, "on_each_pair's_order": {"agree": 1, "disagree": 0}}, "HSE06 against r²SCAN": {"on_each_member's_sign": {"agree": 2, "disagree": 0}, "on_each_pair's_order": {"agree": 1, "disagree": 0}, "mean_difference": -0.02, "mean_absolute_difference_as_percent_of_the_mean_size": 0.0, "mean_absolute_difference_in_changes_between_members_as_percent_of_their_mean_size": 1.9}, "PBEsol against r²SCAN": {"on_each_member's_sign": {"agree": 2, "disagree": 0}, "on_each_pair's_order": {"agree": 1, "disagree": 0}, "mean_difference": -0.32, "mean_absolute_difference_as_percent_of_the_mean_size": 0.2, "mean_absolute_difference_in_changes_between_members_as_percent_of_their_mean_size": 1.0}}}, {"quantity": "N 1s binding energy from the clean face's vacuum level, in eV", "methods_and_checks": ["Plane-wave PAW DFT in VASP 6.6.1, as the difference of total energies with and without a core hole, corrected on a surface for the hole's periodic images. Each functional takes the same structure, which r²SCAN+rVV10 in our DFT code relaxed, mostly from a learned potential's proposal. Each element's binding energies are tied to one measured line, so the functionals' agreement on their size shows little, and it's their changes between members that test them. The runs have a frozen core, and on our test molecules r²SCAN's 2p shifts of Al, Si, P and S were on average 6 to 7% larger than all-electron PySCF's, by up to 0.6 eV, and some metals' were off by as large a share or more. A small shift whose initial- and final-state parts nearly cancel can be off by a larger one. A member with unlike atoms of an element gives the sort that its note names. Unless the quantity names an element, that atom can be of another element from one member to the next, as the one that binds comes first. Outside metals each face has its own zero, its vacuum level, so a change of binding energy between faces includes that of their potentials, and spectra wouldn't show it as it stands. Members can differ in their site and coverage, and their own records have the known errors."], "members": [{"member": "α-cristobalite SiO₂(101) with 4.9 single silanols per nm²", "note": "1s of N in C4H14N3Zr, bonded to 2 H and Zr; its own record has a doubt; its sort is unchecked against measurements", "r²SCAN": 403.32, "HSE06": 403.36, "PBEsol": 403.36}, {"member": "β-Si₃N₄(0001) with 6.0 NH₂ and 6.0 NH per nm²", "note": "1s of N in C4H14N3Zr, bonded to 2 H and Zr; its sort is unchecked against measurements", "r²SCAN": 401.05, "HSE06": 401.06, "PBEsol": 401.13}], "agreement": {"margin": 0.1, "all methods": {"on_each_member's_sign": {"agree": 2, "disagree": 0}, "on_each_pair's_order": {"agree": 1, "disagree": 0}}, "HSE06 against r²SCAN": {"on_each_member's_sign": {"agree": 2, "disagree": 0}, "on_each_pair's_order": {"agree": 1, "disagree": 0}, "mean_difference": 0.025, "mean_absolute_difference_as_percent_of_the_mean_size": 0.0, "mean_absolute_difference_in_changes_between_members_as_percent_of_their_mean_size": 1.3}, "PBEsol against r²SCAN": {"on_each_member's_sign": {"agree": 2, "disagree": 0}, "on_each_pair's_order": {"agree": 1, "disagree": 0}, "mean_difference": 0.06, "mean_absolute_difference_as_percent_of_the_mean_size": 0.0, "mean_absolute_difference_in_changes_between_members_as_percent_of_their_mean_size": 1.8}}}, {"quantity": "C 1s binding energy from the clean face's vacuum level, in eV", "methods_and_checks": ["Plane-wave PAW DFT in VASP 6.6.1, as the difference of total energies with and without a core hole, corrected on a surface for the hole's periodic images. Each functional takes the same structure, which r²SCAN+rVV10 in our DFT code relaxed, mostly from a learned potential's proposal. Each element's binding energies are tied to one measured line, so the functionals' agreement on their size shows little, and it's their changes between members that test them. The runs have a frozen core, and on our test molecules r²SCAN's 2p shifts of Al, Si, P and S were on average 6 to 7% larger than all-electron PySCF's, by up to 0.6 eV, and some metals' were off by as large a share or more. A small shift whose initial- and final-state parts nearly cancel can be off by a larger one. A member with unlike atoms of an element gives the sort that its note names. Unless the quantity names an element, that atom can be of another element from one member to the next, as the one that binds comes first. Outside metals each face has its own zero, its vacuum level, so a change of binding energy between faces includes that of their potentials, and spectra wouldn't show it as it stands. Members can differ in their site and coverage, and their own records have the known errors."], "members": [{"member": "α-cristobalite SiO₂(101) with 4.9 single silanols per nm²", "note": "1s of C in C4H14N3Zr, bonded to 3 H and N; its own record has a doubt; its sort is unchecked against measurements", "r²SCAN": 290.77, "HSE06": 290.79, "PBEsol": 290.74}, {"member": "β-Si₃N₄(0001) with 6.0 NH₂ and 6.0 NH per nm²", "note": "1s of C in C4H14N3Zr, bonded to 3 H and N; its sort is unchecked against measurements", "r²SCAN": 289.21, "HSE06": 289.2, "PBEsol": 289.2}], "agreement": {"margin": 0.1, "all methods": {"on_each_member's_sign": {"agree": 2, "disagree": 0}, "on_each_pair's_order": {"agree": 1, "disagree": 0}}, "HSE06 against r²SCAN": {"on_each_member's_sign": {"agree": 2, "disagree": 0}, "on_each_pair's_order": {"agree": 1, "disagree": 0}, "mean_difference": 0.005, "mean_absolute_difference_as_percent_of_the_mean_size": 0.0, "mean_absolute_difference_in_changes_between_members_as_percent_of_their_mean_size": 1.9}, "PBEsol against r²SCAN": {"on_each_member's_sign": {"agree": 2, "disagree": 0}, "on_each_pair's_order": {"agree": 1, "disagree": 0}, "mean_difference": -0.02, "mean_absolute_difference_as_percent_of_the_mean_size": 0.0, "mean_absolute_difference_in_changes_between_members_as_percent_of_their_mean_size": 1.3}}}, {"quantity": "shift from the substrate's own line, of a surface atom that the species has changed, in eV", "methods_and_checks": ["Plane-wave PAW DFT in VASP 6.6.1, as the difference of total energies with and without a core hole, corrected on a surface for the hole's periodic images. Each functional takes the same structure, which r²SCAN+rVV10 in our DFT code relaxed, mostly from a learned potential's proposal. Each element's binding energies are tied to one measured line, so the functionals' agreement on their size shows little, and it's their changes between members that test them. The runs have a frozen core, and on our test molecules r²SCAN's 2p shifts of Al, Si, P and S were on average 6 to 7% larger than all-electron PySCF's, by up to 0.6 eV, and some metals' were off by as large a share or more. A small shift whose initial- and final-state parts nearly cancel can be off by a larger one. A member with unlike atoms of an element gives the sort that its note names. Unless the quantity names an element, that atom can be of another element from one member to the next, as the one that binds comes first. Outside metals each face has its own zero, its vacuum level, so a change of binding energy between faces includes that of their potentials, and spectra wouldn't show it as it stands. Members can differ in their site and coverage, and their own records have the known errors."], "members": [{"member": "α-cristobalite SiO₂(101) with 4.9 single silanols per nm²", "note": "1s of surface O bonded to Si, and to Zr of the species; its own record has a doubt; its sort is unchecked against measurements", "r²SCAN": -1.69, "HSE06": -1.68, "PBEsol": -1.63}, {"member": "β-Si₃N₄(0001) with 6.0 NH₂ and 6.0 NH per nm²", "note": "1s of surface N bonded to H and Si, and to Zr of the species; its sort is unchecked against measurements", "r²SCAN": -0.27, "HSE06": -0.26, "PBEsol": -0.26}], "agreement": {"margin": 0.1, "all methods": {"on_each_member's_sign": {"agree": 2, "disagree": 0}, "on_each_pair's_order": {"agree": 1, "disagree": 0}}, "HSE06 against r²SCAN": {"on_each_member's_sign": {"agree": 2, "disagree": 0}, "on_each_pair's_order": {"agree": 1, "disagree": 0}, "mean_difference": 0.01, "mean_absolute_difference_as_percent_of_the_mean_size": 1.0, "mean_absolute_difference_in_changes_between_members_as_percent_of_their_mean_size": 0.0}, "PBEsol against r²SCAN": {"on_each_member's_sign": {"agree": 2, "disagree": 0}, "on_each_pair's_order": {"agree": 1, "disagree": 0}, "mean_difference": 0.035, "mean_absolute_difference_as_percent_of_the_mean_size": 3.6, "mean_absolute_difference_in_changes_between_members_as_percent_of_their_mean_size": 3.5}}}]}